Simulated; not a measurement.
{"formula": "BOS", "space_group": "P1", "property": "electric field gradients and quadrupole couplings", "method": {"name": "r²SCAN+rVV10", "program": "dft", "known_error": "In our tests on 74 crystals, 83 quadrupole couplings of various elements lay typically 10% from the measured ones, and within 25% four times in five, though small ones can be far off."}, "notes": ["The gradients are for atoms at rest. Vzz is the tensor's principal value of largest size. A coupling is the size of eQVzz/h, for the isotope's tabulated quadrupole moment Q (Stone, IAEA, INDC(NDS)-0833, 2021). A site's number counts its element's sites in the structure's order.", "The remaining notes are on the crystal's structure and ground state.", "The gap in r²SCAN+rVV10 is typically 20 to 30% too narrow, by our tests."], "values": {"sites": {"B1": {"Vzz_1e21_V_per_m2": 2.37, "asymmetry": 0.27, "Vzz_axis": "at 90° to its shortest bond (to O)", "isotope": "11B", "quadrupole_coupling_size_MHz": 2.33, "highest_NQR_line_MHz": 1.18}, "B2": {"Vzz_1e21_V_per_m2": 2.37, "asymmetry": 0.27, "Vzz_axis": "at 90° to its shortest bond (to O)", "isotope": "11B", "quadrupole_coupling_size_MHz": 2.33, "highest_NQR_line_MHz": 1.18}, "O1": {"Vzz_1e21_V_per_m2": 8.01, "asymmetry": 0.5, "isotope": "17O", "quadrupole_coupling_size_MHz": 4.96, "highest_NQR_line_MHz": 1.42}, "O2": {"Vzz_1e21_V_per_m2": 8.96, "asymmetry": 0.41, "isotope": "17O", "quadrupole_coupling_size_MHz": 5.55, "highest_NQR_line_MHz": 1.61}, "S1": {"Vzz_1e21_V_per_m2": 23.8, "asymmetry": 0.58, "isotope": "33S", "quadrupole_coupling_size_MHz": 40.0, "highest_NQR_line_MHz": 21.1}, "S2": {"Vzz_1e21_V_per_m2": 23.6, "asymmetry": 0.57, "isotope": "33S", "quadrupole_coupling_size_MHz": 39.6, "highest_NQR_line_MHz": 20.8}}}, "structure": {"cell": {"a": 4.812, "b": 4.706, "c": 5.121, "alpha": 68.97, "beta": 62.82, "gamma": 60.17}, "sites": [["B", "1a", 0, 0, 0], ["B", "1a", 0.4786, 0.0149, 0.0119], ["O", "1a", 0.2384, 0.8828, 0.1325], ["O", "1a", 0.7378, 0.8992, 0.1175], ["S", "1a", 0.0418, 0.3158, 0.6628], ["S", "1a", 0.4351, 0.3567, 0.6954]], "relaxed_in": "r²SCAN+rVV10", "starting_structure": "a calculated one from the Alexandria database"}, "ground_state": {"method": "r²SCAN+rVV10", "program": "dft", "energy_above_hull_meV_per_atom": 86, "magnetic_order": "none"}, "notes_on_the_results": {"notes": ["By Löwdin's projections, B1's p orbital along the axis of Vzz holds 0.54 electrons, and the two across it 0.66 each on average; B2's p orbital along the axis of Vzz holds 0.54 electrons, and the two across it 0.66 each on average. These counts move charge from anions to cations, so they compare only between sites with like neighbours, and to about 0.03 electron. In our tests an imbalance of under 0.2 electron followed the gradient poorly."]}, "run_times": {"this_property": ["r²SCAN+rVV10 single point with electric field gradients (6 atoms, 448 k-points): 7 s on 16 vCPUs (AMD EPYC).", "r²SCAN+rVV10 single point (6 atoms, 448 k-points): 8 s on 16 vCPUs (AMD EPYC).", "Together these used 4.0 vCPU-minutes."]}}